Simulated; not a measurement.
{"formula": "Ag2ZrTi2S6", "space_group": "P-31m", "property": "magnetic ground state among collinear orders", "method": {"name": "r²SCAN", "program": "dft", "known_error": "On metals with no moment on V to Ni or in an f shell in our tests, it told rightly whether a magnet has a net moment or is an antiferromagnet in 4 of 7, gave moments to 7 of 18 that have no magnetic order, and made weak magnets' moments several times too large. Its competing phases and elements may have used any of our builds. Put on one zero, their energies agreed within 0.13 meV per atom in nine of ten, but about one magnetic run in fifty ended in another state."}, "notes": ["The moments are spins alone, and a site's is that within a sphere whose radius is about 0.4 of its atom's shortest bond.", "Without a U, r²SCAN can turn an insulating sulfide or selenide with moments into a metal, as r²SCAN did GaV₄S₈ in our tests, though most such metals had no gap in HSE06 either.", "r²SCAN can give a metal moments that are too large, or that the real one lacks, and can choose the wrong order."], "caution": "Some of these results are doubtful; see the notes after them.", "values": {"magnetic_order": "antiferromagnetic", "kind_of_order_is_decided_in_this_method": true, "net_moment_μB_per_formula_unit": 0.0, "site_moments_μB": {"Zr": [0.1, -0.1], "Ti": [0.65, -0.65]}, "list_of_orders": [{"order": "the ground state's order (spins opposed in none of the Ti–Ti pairs at 3.58 Å, all at 6.46 Å and none at 7.16 Å)", "energy_meV_per_magnetic_atom": -5.1}, {"order": "parallel spins", "energy_meV_per_magnetic_atom": 0}, {"order": "spins opposed in 1/3 of the Ti–Ti pairs at 3.58 Å, all at 6.46 Å and 2/3 at 7.16 Å", "energy_meV_per_magnetic_atom": 13.4}, {"order": "spins opposed in 1/3 of the Ti–Ti pairs at 3.58 Å, none at 6.46 Å and all at 7.16 Å", "energy_meV_per_magnetic_atom": 14.8}, {"order": "spins opposed in all of the Ti–Ti pairs at 3.58 Å, none at 6.46 Å and all at 7.16 Å (0.2 μB on Ti)", "energy_meV_per_magnetic_atom": 52}]}, "structure": {"cell": {"a": 6.201, "c": 6.463}, "sites": [["Ag", "2c", "1/3", "2/3", 0], ["Zr", "1b", 0, 0, 0.5], ["Ti", "2d", "1/3", "2/3", 0.5], ["S", "6k", 0.3394, 0, 0.2775]], "relaxed_in": "r²SCAN", "starting_structure": "a calculated one from the Alexandria database"}, "ground_state": {"method": "r²SCAN", "program": "dft", "energy_above_hull_meV_per_atom": 62}, "notes_on_the_results": {"notes": ["By their coarse meshes of k-points, the list's energies can be several meV off.", "Spins are parallel out to 6.20 Å, and opposed in all of the Ti–Ti pairs at 6.46 Å and in none at 7.16 Å. The spins form alternating (001) layers, 6.5 Å apart.", "This is the lowest state found from 13 collinear starts. The list's distances and energies, per Ti, are from rougher runs with fewer k-points, on the structure relaxed from parallel spins. With the full k-points, and relaxed only where that promised a gain, this state lies 5.9 meV per Ti below parallel spins. Relaxing this order promised next to no gain, so its structure is the one to which the parallel start relaxed. The list leaves out further states, from +16.3 up."]}}